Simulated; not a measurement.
{"formula": "Sc3Pd4Ag", "space_group": "R-3m", "property": "relaxed structure and formation energy", "method": {"name": "r²SCAN", "program": "dft", "known_error": "On alloys and other crystals with few anions or none in our tests, it missed measured formation enthalpies by 0.05 eV per atom and volumes by 1.5% on average. Its competing phases and elements may have used any of our builds. Put on one zero, their energies agreed within 0.13 meV per atom in nine of ten, but about one magnetic run in fifty ended in another state."}, "notes": ["A learned potential took the relaxation's first steps, and DFT finished it. No distortion of lower symmetry was looked for, except any that an order of spins or orbitals brings, so the crystal may be unstable against one.", "The hull is built from a list of measured and predicted phases of these elements, in the same method. Most of those were relaxed by a learned potential and then loosely by DFT, which in a few left the potential's cell as it was.", "In our tests the cohesive energies of 22 transition metals missed by 0.4 eV per atom on average, and a compound carries its elements' errors in proportion.", "The states at the Fermi level are averaged over about 0.1 eV.", "A label such as Sc1 counts that element's sites, in the structure's order.", "The formation energy is relative to hcp Sc (ferromagnetic in r²SCAN, unlike the real metal; the moments lower that metal by about 40 meV per Sc atom), fcc Pd (ferromagnetic in r²SCAN, unlike the real metal; the moments lower that metal by about 10 meV per Pd atom) and fcc Ag.", "Our list of phases has no other structure of this formula, so none was compared."], "values": {"formation_energy_eV_per_atom": -0.786, "energy_above_hull_meV_per_atom": 20, "cohesive_energy_eV_per_atom": 4.7, "band_gap_eV": 0.0, "states_at_fermi_level_per_eV_per_atom": 0.62, "unenhanced_sommerfeld_coefficient_mJ_per_K2_per_mol_of_atoms": 1.45, "density_g_per_cm3": 8.05, "volume_Å3_per_atom": 17.23, "magnetic_order": "none", "dimensions_of_bonding": 3, "is_polar": false, "nearest_neighbours_Å": {"Sc–Pd": 2.65, "Pd–Ag": 2.88}, "neighbours": {"Sc1": "8 Pd (2 at 2.65 and 6 at 2.80 Å) and 6 Sc at 3.36 Å", "Sc2": "8 Pd at 2.73 to 2.92 Å, 3 Ag at 3.16 Å and 3 Sc at 3.36 Å", "Pd1": "5 Sc (1 at 2.65, 3 at 2.73 and 1 at 2.78 Å), 3 Ag at 2.88 Å and 3 Pd at 3.21 Å", "Pd2": "7 Sc (3 at 2.80, 1 at 2.90 and 3 at 2.92 Å), 1 Ag at 2.88 Å and 6 Pd (3 at 3.16 and 3 at 3.21 Å)", "Ag": "8 Pd at 2.88 Å and 6 Sc at 3.16 Å"}, "lowest_mixture_of_other_formulas": [{"formula": "Sc3Pd4", "space_group": "R-3", "share_of_atoms": 0.738, "formation_energy_eV_per_atom": -0.918, "structure_is_by_analogy": true}, {"formula": "ScAg4", "space_group": "I4/m", "share_of_atoms": 0.137, "formation_energy_eV_per_atom": -0.187, "structure_is_from": "the Materials Project"}, {"formula": "Sc2Pd5Ag", "space_group": "Pbam", "share_of_atoms": 0.125, "formation_energy_eV_per_atom": -0.818, "structure_is_from": "Alexandria"}], "energy_above_that_mixture_meV_per_atom": 20}, "structure": {"cell": {"a": 4.615, "c": 22.419}, "sites": [["Sc", "3a", 0, 0, 0], ["Sc", "6c", 0, 0, 0.2422], ["Pd", "6c", 0, 0, 0.1183], ["Pd", "6c", 0, 0, 0.3714], ["Ag", "3b", 0, 0, 0.5]], "relaxed_in": "r²SCAN", "before_relaxation": {"source": "a calculated one from the Alexandria database", "space_group": "R-3m", "cell": {"a": 4.656, "c": 22.535}, "sites": [["Sc", "3a", 0, 0, 0], ["Sc", "6c", 0, 0, 0.2423], ["Pd", "6c", 0, 0, 0.1181], ["Pd", "6c", 0, 0, 0.3708], ["Ag", "3b", 0, 0, 0.5]]}}, "notes_on_the_results": {"notes": ["The relaxed crystal is itself among the listed phases, one from Alexandria.", "No lower state came from starting with parallel or opposed spins."]}, "run_times": {"relaxation_and_ground_state": ["The learned potential PET-MAD, first guess at the structure, which DFT may not use (8 atoms): 11 s on 4 vCPUs (AMD EPYC).", "r²SCAN single point, 10 runs: from 8 s (8 atoms, 64 k-points, spin-polarised) to 23 s (16 atoms, 128 k-points, spin-polarised, light settings) on 4 vCPUs (AMD EPYC), summing to 2.5 min.", "r²SCAN single point, 2 runs (16 atoms, 128 k-points, spin-polarised, light settings): 15 to 17 s each on 16 vCPUs (AMD EPYC).", "r²SCAN relaxation (8 atoms, 256 k-points, 5 steps): 16 s on 4 vCPUs (AMD EPYC).", "r²SCAN single point with band energies (8 atoms, 392 k-points, bands at 154 k-points): 23 s on 4 vCPUs (AMD EPYC).", "Together these used 22 vCPU-minutes."]}}